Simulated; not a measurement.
{"material": "amorphous Al₆₈La₃₂ oxide", "nominal_atomic_percent": {"Al": 27.2, "La": 12.8, "O": 60.0}, "how_its_cells_were_made": "The learned potential PET-MAD-S 1.6 cooled 6 melts of about 100 atoms (starting temperature 3400 to 3700 K) at 74 to 81 K/ps, with its pressure corrected to DFT's, to 45% of their starting temperature, and then to 300 K in a few ps. VASP, in r²SCAN+rVV10 without spin, then relaxed each glass's atoms and volume at 0 K. Springs kept the hot anions from pairing. So fast a quench leaves more disorder than a real glass has, and the composition may really crystallise or unmix.", "cell": "Number 4 of 6. One cell's values scatter about the glass's.", "atoms_in_the_cell": {"Al": 28, "La": 12, "O": 60}, "structure": {"method": "A learned potential's quench, last relaxed in r²SCAN+rVV10 by our DFT code.", "cubic_cell_side_angstrom": 10.862, "positions_angstrom": {"Al": [[9.81, 10.15, 2.09], [6.72, 1.08, 6.64], [8.58, 3.57, 5.33], [0.92, 2.98, 6.2], [2.21, 3.21, 1.58], [10.67, 5.55, 6.41], [3.62, 8.62, 9.12], [4.81, 2.36, 2.8], [10.26, 2.79, 0.33], [7.82, 1.11, 0.72], [10.35, 7.93, 4.57], [7.39, 9.09, 0.52], [1.11, 5.09, 3.75], [4.07, 10.22, 6.67], [3.5, 4.56, 7.29], [5.63, 0.23, 9.39], [3.65, 1.9, 5.73], [8.63, 9.71, 5.83], [7.91, 6.61, 5.27], [0.83, 8.67, 10.25], [3.32, 8.95, 1.13], [10.43, 6.99, 1.93], [7.63, 1.09, 3.75], [10.62, 2.19, 3.31], [2.13, 7.36, 6.6], [2.7, 6.15, 1.64], [5.55, 7.19, 0.13], [6.69, 4.28, 7.3]], "La": [[5.82, 7.66, 7.25], [0.68, 10.79, 6.94], [5.1, 3.68, 10.52], [4.68, 5.15, 4.43], [1.35, 5.49, 9.75], [9.07, 2.39, 8.4], [8.93, 9.67, 9.02], [5.96, 9.11, 3.69], [7.77, 4.5, 2.08], [2.39, 0.75, 10.41], [8.45, 6.03, 9.77], [1.72, 10.03, 3.71]], "O": [[6.38, 5.64, 0.26], [6.15, 6.9, 4.78], [9.3, 1.38, 10.59], [0.52, 1.84, 4.93], [9.68, 3.01, 1.93], [2.91, 4.63, 0.83], [1.6, 9.46, 0.89], [2.69, 3.11, 6.59], [3.29, 4.52, 8.99], [3.92, 7.26, 1.1], [7.24, 8.08, 9.94], [8.31, 8.31, 4.5], [4.86, 9.89, 8.28], [3.95, 9.73, 10.56], [9.27, 0.2, 7.16], [2.2, 7.75, 9.7], [10.0, 4.09, 10.0], [9.74, 4.02, 6.6], [0.64, 10.18, 9.27], [4.89, 9.13, 5.63], [7.98, 4.95, 4.46], [2.84, 8.85, 7.4], [7.38, 2.79, 6.41], [8.85, 2.3, 4.16], [1.14, 2.57, 0.32], [10.3, 9.67, 5.23], [2.78, 0.29, 5.77], [6.23, 8.28, 1.47], [6.96, 2.59, 0.79], [0.08, 0.55, 2.57], [6.99, 0.79, 8.34], [3.68, 9.53, 2.74], [9.03, 6.3, 1.19], [0.5, 2.13, 7.72], [2.67, 5.81, 3.34], [9.66, 6.79, 5.83], [5.45, 4.0, 2.53], [1.32, 7.98, 5.15], [0.95, 4.63, 5.42], [7.4, 5.86, 6.96], [10.66, 6.23, 3.51], [7.13, 3.97, 8.93], [5.0, 1.02, 6.45], [7.43, 0.11, 5.24], [3.44, 6.17, 6.47], [0.95, 6.28, 7.51], [4.81, 7.32, 9.35], [1.09, 6.62, 1.11], [3.53, 2.04, 1.58], [6.83, 10.69, 10.77], [10.29, 7.68, 9.74], [5.99, 1.17, 3.26], [7.87, 8.78, 7.13], [4.46, 1.49, 9.69], [9.1, 9.44, 0.66], [8.26, 0.24, 2.34], [1.12, 3.51, 2.92], [3.93, 2.72, 4.26], [5.1, 4.2, 6.69], [10.5, 8.63, 2.79]]}}, "density": {"method": "The volume that VASP's r²SCAN+rVV10 gave after the learned potential's quench.", "known_error": "It was 4% from the measured density (root mean square) in 45 oxide glasses and dense films.", "g_per_cm3": 4.38}, "thermal_conductivity": {"method": "Calculated by the harmonic theory of Allen and Feldman, in r²SCAN+rVV10 without spin, by our plane-wave PAW DFT code. That relaxed the cell's atoms again at its volume, to 0.003 eV/Å, and found its force constants by perturbation theory, at 500 eV and Γ. They were interpolated to 4×4×4 wavevectors, with the long-ranged forces of the Born charges. A mode's diffusivity sums its couplings to the others by the heat flux, and we gave that sum's delta function a Gaussian's standard deviation of 1.3 meV, which is four spacings of the lower half of the modes. The modes have Bose–Einstein statistics, and the structure is frozen at every temperature. Anharmonicity, the long free paths of sound waves, any electrons' heat and a film's interfaces are left out.", "known_error": "It usually reads low, and it failed its check on films. For about 55 bulk oxide glasses at room temperature, it gave a median 0.8 of the measured value, and 0.65 to 1.1 for eight in ten. About a quarter of those were measured as diffusivities, which we multiplied by our own heat capacities. For 19 oxide and nitride films the median was 0.8 too, but that range was 0.5 to 1.6, and it predicted the changes between one laboratory's films no better than assuming none. In–Zn and In–Ga–Zn oxides read 0.45 to 0.75, and no oxide of Hf or Zr could be checked. Other temperatures are nearly unchecked, and the cold values can be much lower still, as Si₃N₄'s was at 100 K.", "at_300_k_w_per_m_k": 0.984, "along_x_y_and_z_at_300_k_w_per_m_k": [1.05, 0.982, 0.923], "by_temperature_w_per_m_k": {"100 K": 0.441, "150 K": 0.642, "200 K": 0.793, "250 K": 0.903, "300 K": 0.984, "400 K": 1.09, "500 K": 1.14, "600 K": 1.18}}, "dielectric_response": {"method": "Perturbation theory in r²SCAN+rVV10 by our DFT code, on a shifted 2×2×2 mesh, with the ions' part from the harmonic modes at Γ. One soft mode can dominate that part in a cell.", "known_error": "These weren't themselves checked against measurements. In 356 oxide cells both constants were a median 2% above those of a method in VASP, whose static constant erred by about 25% against measured oxides. That one was 1.6 to 1.8 times too high for five of nine films with much La or Zr, and only 0.4 to 0.6 of the four highest measured constants, those of Nb₂O₅, SrTa₂O₆, LaLuO₃ and a bismuth borate.", "electronic_dielectric_constant": 3.32, "static_dielectric_constant": 13.7, "mean_born_charges_e": {"Al": 2.74, "La": 3.96, "O": -2.07}}, "run_times": ["r²SCAN+rVV10 relaxation, perturbation theory with a field and Allen–Feldman sums in our DFT code (100 atoms): 529 s on 16 vCPUs (AMD EPYC)."]}